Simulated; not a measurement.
{"formula": "Sr2CoPtO6", "space_group": "P-1", "property": "magnetocrystalline anisotropy and orbital moments", "method": {"name": "r²SCAN with spin–orbit coupling, by second variation with a local stand-in for r²SCAN's exchange–correlation kernel in the spins' response", "program": "dft", "known_error": "On 20 ferromagnetic metals in our tests, given their measured structures and orders, it had the measured easy direction for 15 and the anisotropy constant within a factor of two for 10, but another order can reverse its sign."}, "notes": ["These values belong to the calculated collinear order, which may well not be the real one, and another order would have others.", "The finest k-mesh has 2,744 points, with 77 empty bands and a smearing of 0.1 eV.", "An element's sites are numbered as they come in the structure.", "The remaining notes are on the crystal's structure and ground state.", "The magnetic orders were compared without spin–orbit coupling, which is strong on Pt, and can change which is lowest.", "r²SCAN+U can choose the wrong magnetic order, or give one to a crystal that really has none."], "caution": "The crystal's structure or ground state is in some doubt; see the notes after the results.", "values": {"anisotropy_constant_MJ_per_m3": null}, "structure": {"cell": {"a": 5.492, "b": 5.508, "c": 5.524, "alpha": 118.78, "beta": 91.59, "gamma": 118.53}, "sites": [["Sr", "2i", 0.2531, 0.505, 0.7538], ["Co", "1a", 0, 0, 0], ["Pt", "1f", 0.5, 0, 0.5], ["O", "2i", 0.1953, 0.9456, 0.6894], ["O", "2i", 0.2781, 0.0023, 0.2145], ["O", "2i", 0.2811, 0.5083, 0.2243]], "relaxed_in": "r²SCAN+U (U = 2.3 eV on Co)", "starting_structure": "a calculated one from the Alexandria database"}, "ground_state": {"method": "r²SCAN+U", "program": "dft", "energy_above_hull_meV_per_atom": 28, "magnetic_order": "ferromagnetic", "kind_of_order_is_decided_in_this_method": false}, "notes_on_the_results": {"notes": ["None of the figures below is given as a value, since it is an oxide or a halide that comes out as a metal, which is often false and then spoils the anisotropy.", "Spin–orbit coupling is added to the collinear state by second variation. In r²SCAN the spin moments within atomic spheres are Co 2.85, Pt 0.44, O1 0.21, O2 0.26, O3 0.19 μB. This calculation leaves out the U, so its moments and gap differ from the ground state's. The net spin moment gives μ₀M = 0.48 T. The magnetic atoms are taken to be those of Co and Pt.", "The easiest direction comes out as [0.59 1 0.57]. Spins along [1 −0.04 −0.98] cost 0.73 meV per magnetic atom more, and along [0.94 −0.35 1], the hardest, 5.46. The barrier between the first two is K = 1.94 MJ/m³, to within about 0.83 from the k-points and their smearing.", "Orbital moments within atomic spheres, in second variation, with the spins along [0.59 1 0.57] and then along [1 −0.04 −0.98], and positive where parallel to the atom's spin: Co 0.074 and 0.077; Pt 0.195 and 0.176; O1 0.008 and 0.042; O2 0.008 and 0.007; O3 0.042 and 0.007 μB.", "The remaining notes are on the crystal's structure and ground state.", "The magnetic order is undecided, since the lowest states are too close to rank with confidence.", "The crystal comes out as a metal with its U, which suits insulators: a U favours moments, and an order of charges or orbitals that would open a gap can be missed."]}, "run_times": {"this_property": ["r²SCAN single point with force-theorem magnetic anisotropy, 2 runs (10 atoms, 7×7×7 k-mesh, spin-polarised): 63 s and 4.2 min (14×14×14 k-mesh for the non-self-consistent bands) on 16 vCPUs (AMD EPYC).", "pymatgen, Ewald sums of magnetic dipoles: 2 s on 4 vCPUs (AMD EPYC).", "Together these used 85 vCPU-minutes."]}}